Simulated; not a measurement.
{"formula": "TlHgO(PO4)", "space_group": "C2/c", "property": "effective masses", "method": {"name": "r²SCAN without spin–orbit coupling or phonons, as the bare bands' conductivity masses, averaged over each edge's carriers at 300 K", "program": "The DFT code and BoltzTraP2 26.3.1"}, "notes": ["A carrier's mass is the harmonic mean over directions.", "The distance to the next band is the least at one k-point, among the states within 0.1 eV of the edge.", "Spin–orbit coupling on its heavy atoms can change the masses markedly.", "Coordinates of k are in the reciprocal axes of the conventional cell.", "The remaining notes are on the crystal's structure and ground state.", "The gap in r²SCAN is typically 20 to 30% too narrow, by our tests."], "caution": "Some of these results are doubtful; see the notes after them.", "values": {"electron_mass_mₑ": 0.36, "electron_masses_by_direction_mₑ": {"along b": 0.3, "at 7° from c": 0.37, "at 7° from the normal to the bc plane": 0.45}, "electron_density_of_states_mass_mₑ": 0.36, "effective_density_of_conduction_states_at_300_K_per_cm3": 5.5e+18, "conduction_bottom_at": "Γ", "distance_to_the_next_conduction_band_eV": 2.73, "hole_mass_mₑ": 1.5, "hole_masses_by_direction_mₑ": {"along b": 0.95, "at 9° from the normal to the ab plane": 1.8, "at 9° from a": 2.3}, "hole_density_of_states_mass_mₑ": 1.5, "effective_density_of_valence_states_at_300_K_per_cm3": 4.6e+19, "valence_top_at": "zone-boundary point k = (0, 1, 0)", "distance_to_the_next_valence_band_eV": 0.21}, "structure": {"cell": {"a": 7.344, "b": 8.87, "c": 7.465, "beta": 114.19}, "sites": [["Tl", "4a", 0, 0, 0], ["Hg", "4e", 0, 0.3382, 0.25], ["P", "4e", 0, 0.6692, 0.25], ["O", "4e", 0, 0.1055, 0.25], ["O", "8f", 0.0986, 0.233, 0.6443], ["O", "8f", 0.1556, 0.4404, 0.8989]], "relaxed_in": "r²SCAN", "starting_structure": "a calculated one from the Alexandria database"}, "ground_state": {"method": "r²SCAN", "program": "dft", "energy_above_hull_meV_per_atom": 7, "magnetic_order": "none"}, "notes_on_the_results": {"notes": ["The gap of these bands, 1.20 eV, is well under HSE06's with spin–orbit coupling, 2.17, so a light band's mass is probably too light."], "on_the_method": {"known_error": "These bands' gap is far from HSE06's, which our tests don't cover, and a light band's mass can then be off by a factor of two or more."}}, "run_times": {"this_property": ["r²SCAN single point with band energies, 5 runs (16 atoms, 45 k-points): from 11 s (bands at 72 k-points) to 26 s (bands at 280 k-points) on 16 vCPUs (Intel Xeon), summing to 86 s.", "BoltzTraP2, band interpolation and Boltzmann transport (16 atoms, 5 bands, 570 irreducible k-points): 6 s on 4 vCPUs (Intel Xeon).", "Together these used 23 vCPU-minutes."]}}